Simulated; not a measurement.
{"formula": "Al2SbAs", "space_group": "P-4m2", "property": "Seebeck coefficient against doping and temperature", "of": {"carriers": "holes"}, "method": {"name": "Boltzmann equation at a constant relaxation time, on HSE06's bands with spin–orbit coupling, as our own script fitted them to its levels and r²SCAN's", "program": "The DFT code and BoltzTraP2 26.3.1", "known_error": "In our tests on 16 doped crystals with gaps under 1 eV in r²SCAN, it missed 66 measured coefficients by 20 μV/K in the median, and nine in ten by under 70."}, "notes": ["BoltzTraP2 interpolated the bands from 197 k-points that symmetry leaves distinct, and misses further points near the edges by about 1 meV.", "Each mass is that of one parabolic band with as many holes and the same conductivity or Seebeck coefficient.", "The values without an axis are for grains of all orientations side by side.", "While one sign of carrier conducts, the coefficient depends on how the relaxation time changes with energy, and not on its length. The second set of values has scattering in proportion to the density of states, which in doped crystals missed measurements by more, nearly always falling short, and sometimes had the wrong sign.", "Doping only moves the Fermi level in the static crystal's bands, which is crude at 10²¹ per cm³. Phonon drag and polarons are left out, and whether the crystal can be so doped or so heated isn't calculated.", "The remaining notes are on the crystal's structure and ground state.", "Without spin–orbit coupling, a narrow gap in r²SCAN+rVV10 of a compound of Sb, Te, Hg or Tl can be too wide as well as too narrow.", "With spin–orbit coupling a gap in r²SCAN+rVV10 is usually too narrow, so it needn't be nearer the real one than the gap without."], "caution": "Some of these results are doubtful; see the notes after them.", "structure": {"cell": {"a": 4.177, "c": 5.92}, "sites": [["Al", "2g", 0, 0.5, 0.2692], ["Sb", "1a", 0, 0, 0], ["As", "1c", 0.5, 0.5, 0.5]], "relaxed_in": "r²SCAN+rVV10", "starting_structure": "an ordered model of a disordered alloy, made by putting other elements into a structure from the Materials Project or the Crystallography Open Database and relaxing it with the learned potential PET-OMat"}, "values": {"net_doping_per_cm3": [1e+18, 1e+19, 1e+20, 1e+21], "seebeck_coefficient_microvolt_per_K": {"300 K": [367, 199, 101, 35], "600 K": [526, 335, 178, 72], "900 K": [613, 418, 239, 109]}, "seebeck_coefficient_with_scattering_by_density_of_states_microvolt_per_K": {"300 K": [264, 98, 40, 9], "600 K": [396, 209, 84, 21], "900 K": [479, 290, 131, 36]}, "seebeck_coefficient_by_axis_microvolt_per_K": {"a": {"300 K": [360, 192, 100, 36], "600 K": [521, 331, 178, 74], "900 K": [612, 418, 240, 113]}, "c": {"300 K": [391, 219, 105, 33], "600 K": [539, 346, 179, 67], "900 K": [615, 420, 236, 97]}}, "conductivity_over_relaxation_time_1e18_per_ohm_m_s": {"300 K": [0.075, 0.67, 5.5, 47], "600 K": [0.06, 0.58, 5.4, 46], "900 K": [0.054, 0.54, 5.2, 45]}, "conductivity_over_relaxation_time_by_axis_1e18_per_ohm_m_s": {"a": {"300 K": [0.086, 0.76, 5.9, 51], "600 K": [0.066, 0.64, 5.8, 50], "900 K": [0.059, 0.58, 5.6, 50]}, "c": {"300 K": [0.051, 0.5, 4.8, 39], "600 K": [0.048, 0.48, 4.6, 38], "900 K": [0.045, 0.45, 4.4, 37]}}, "undoped_seebeck_coefficient_microvolt_per_K": {"600 K": -318, "900 K": -196}, "undoped_seebeck_coefficient_with_scattering_by_density_of_states_microvolt_per_K": {"600 K": -734, "900 K": -526}, "undoped_seebeck_coefficient_by_axis_microvolt_per_K": {"a": {"600 K": -320, "900 K": -201}, "c": {"600 K": -313, "900 K": -183}}, "undoped_conductivity_over_relaxation_time_1e18_per_ohm_m_s": {"600 K": 3.5e-05, "900 K": 0.003}, "undoped_conductivity_over_relaxation_time_by_axis_1e18_per_ohm_m_s": {"a": {"600 K": 3.8e-05, "900 K": 0.0032}, "c": {"600 K": 2.8e-05, "900 K": 0.0024}}, "undoped_carriers_of_each_sign_per_cm3": {"600 K": 200000000000000.0, "900 K": 1.9e+16}, "fermi_level_below_the_valence_band_top_eV": {"300 K": [-0.04, 0.03, 0.15, 0.41], "600 K": [-0.16, -0.03, 0.12, 0.4], "900 K": [-0.31, -0.13, 0.07, 0.38]}, "conductivity_mass_in_electron_masses": {"300 K": [0.38, 0.42, 0.51, 0.6], "600 K": [0.47, 0.48, 0.52, 0.61], "900 K": [0.52, 0.52, 0.54, 0.62]}, "seebeck_mass_in_electron_masses": {"300 K": [0.37, 0.44, 0.79, 1.2], "600 K": [0.64, 0.68, 0.85, 1.2], "900 K": [0.85, 0.86, 0.96, 1.3]}, "highest_power_factor_over_relaxation_time_1e10_W_per_m_K2_s": {"300 K": 6.4, "600 K": 24, "900 K": 54}, "doping_at_that_power_factor_per_cm3": {"300 K": 3e+20, "600 K": 1e+21, "900 K": 1e+21}, "seebeck_coefficient_at_that_power_factor_microvolt_per_K": {"300 K": 69, "600 K": 72, "900 K": 109}, "with_a_coefficient_of_at_least_100_microvolt_per_K": {"highest_power_factor_over_relaxation_time_1e10_W_per_m_K2_s": {"300 K": 5.7, "600 K": 23}, "doping_at_that_power_factor_per_cm3": {"300 K": 1e+20, "600 K": 4e+20}, "seebeck_coefficient_at_that_power_factor_microvolt_per_K": {"300 K": 101, "600 K": 100}}, "gap_of_these_bands_eV": 1.14}, "ground_state": {"method": "r²SCAN+rVV10", "program": "dft", "energy_above_hull_meV_per_atom": 37, "magnetic_order": "none"}, "notes_on_the_results": {"notes": ["The bands are r²SCAN's, corrected by a fit to HSE06's own levels at 63 k-points. Near the edges the fit misses a point that is left out of it by about 1 meV, on average.", "The bands have a gap of 1.14 eV, against a gap of 0.90 eV in r²SCAN with spin–orbit coupling.", "Within 0.3 eV of their top, the valence bands have maxima at Γ (one valley) and at Γ (one valley, 0.12 eV lower).", "The undoped values hang on the gap, and the coefficient above all on the assumption that electrons and holes have the same relaxation time. At 600 and 900 K they hold only for a perfect crystal, since a real one's defects can outnumber so few carriers. At 600 K the coefficient can be tens of μV/K off, since the sums count no state over 18 kT from the Fermi level. At 300 K the gap is too wide for the sums to give them.", "The highest power factor is sought among the dopings of 10¹⁷ to 10²¹ per cm³ that give the coefficient the carriers' own sign, and leave the Fermi level within 0.5 eV of the gap. At 600 and 900 K it is still rising at one of those limits. At 300 and 600 K its coefficient is under 100 μV/K in size, so the carriers' own conduction of heat would leave a poor thermoelectric."]}, "run_times": {"this_property": ["r²SCAN single point, 2 runs (4 atoms): 5 s (96 k-points) and 9 s (392 k-points) on 4 vCPUs (AMD EPYC).", "r²SCAN single point with band energies, 2 runs (4 atoms, 96 k-points): 5 s (bands at 78 k-points) and 5 s (bands at 14 k-points) on 4 vCPUs (AMD EPYC).", "r²SCAN+SOC single point with band energies, 6 runs (4 atoms, 96 k-points): from 6 s (bands at 15 k-points) to 16 s (bands at 59 k-points) on 4 vCPUs (AMD EPYC), summing to 59 s.", "r²SCAN+SOC single point with band energies (4 atoms, 96 k-points, bands at 100 k-points): 10 s on 16 vCPUs (AMD EPYC).", "Gaussian-process model of a hybrid's correction to the bands, 3 runs: 1 s each on 4 vCPUs (AMD EPYC), summing to 3 s.", "HSE06+SOC single point with band energies, 2 runs (4 atoms, 64 k-points, light settings): 48 s (bands at 20 k-points) and 59 s (bands at 28 k-points) on 16 vCPUs (AMD EPYC).", "BoltzTraP2, band interpolation and Boltzmann transport (4 atoms, 14 bands, 197 irreducible k-points): 18 s on 4 vCPUs (AMD EPYC).", "BoltzTraP2, band interpolation and search for valleys (4 atoms, 14 bands, 197 irreducible k-points): 12 s on 4 vCPUs (AMD EPYC).", "Together these used 39 vCPU-minutes."]}}